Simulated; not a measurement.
{"formula": "KTi2F7", "space_group": "P2/m", "property": "infrared spectrum", "method": {"name": "r²SCAN+U (U = 1.4 eV on Ti), from the harmonic vibrations at Γ and the Born charges, with those charges from Berry phases, and with the electronic permittivity in HSE06", "program": "dft", "known_error": "In our tests of r²SCAN on 200 measured infrared and Raman lines of 41 crystals, half of the frequencies were within 1.6% and nine in ten within 7%, soft ones worst, but no intensity was compared with a measurement; none of those tests was on a magnet."}, "notes": ["In our tests HSE06's electronic permittivity was 5% below the measured one in MnO, and 7 to 25% below PBEsol+U's in four oxides.", "By symmetry, the optical modes are 8Ag + 4Bg, seen in Raman spectra alone; and 5Au + 10Bu, seen in infrared spectra alone.", "Only a few kinds of bond are examined in naming a mode's motion, so it may also stretch others.", "The lines are at their harmonic, transverse frequencies. Stability away from Γ wasn't calculated. Intensities are areas, averaged over directions and for a mole of the formula as it's written. A relative one has the largest as 100, and is null where symmetry forbids the line. Brackets give the direction of the field that is absorbed. Only the main shares of the kinetic energy are given.", "The remaining notes are on the crystal's structure and ground state.", "In our tests on five chlorides and bromides, the gap in r²SCAN with a U was up to 1.5 eV too narrow. We have tested no fluoride, whose gap may be several eV too narrow.", "r²SCAN+U can choose the wrong magnetic order, or give one to a crystal that really has none.", "A U can give moments to a compound with one d electron that really has none, as it does the metal SrVO₃, and VO₂, whose ions really pair.", "With a U, an order of the d orbitals can distort a crystal far more than it really does."], "values": {"infrared_active_lines": 15, "strongest_line_cm-1": 499, "its_intensity_km_per_mol": 1010, "total_intensity_km_per_mol": 3957, "highest_polar_longitudinal_frequency_cm-1": 662, "lines": [{"frequency_cm-1": 88, "symmetry": "Bu (⊥ b)", "relative_intensity": 7, "raman_active": false, "kinetic_energy": "K 83%"}, {"frequency_cm-1": 104, "symmetry": "Au (∥ b)", "relative_intensity": 2, "raman_active": false, "kinetic_energy": "F 71%, K 28%"}, {"frequency_cm-1": 121, "symmetry": "Bu (⊥ b)", "relative_intensity": 11, "raman_active": false, "kinetic_energy": "K 72%, F 27%"}, {"frequency_cm-1": 134, "symmetry": "Bg", "relative_intensity": null, "raman_active": true, "kinetic_energy": "F 100%"}, {"frequency_cm-1": 142, "symmetry": "Au (∥ b)", "relative_intensity": 2, "raman_active": false, "kinetic_energy": "K 57%, F 36%"}, {"frequency_cm-1": 157, "symmetry": "Bg", "relative_intensity": null, "raman_active": true, "kinetic_energy": "F 83%, Ti 17%"}, {"frequency_cm-1": 160, "symmetry": "Ag", "relative_intensity": null, "raman_active": true, "kinetic_energy": "F 95%"}, {"frequency_cm-1": 170, "symmetry": "Bu (⊥ b)", "relative_intensity": 12, "raman_active": false, "kinetic_energy": "F 72%, Ti 16%"}, {"frequency_cm-1": 173, "symmetry": "Ag", "relative_intensity": null, "raman_active": true, "kinetic_energy": "F 90%"}, {"frequency_cm-1": 177, "symmetry": "Bg", "relative_intensity": null, "raman_active": true, "kinetic_energy": "Ti 58%, F 42%"}, {"frequency_cm-1": 178, "symmetry": "Au (∥ b)", "relative_intensity": 0, "raman_active": false, "kinetic_energy": "F 100%"}, {"frequency_cm-1": 191, "symmetry": "Bu (⊥ b)", "relative_intensity": 0, "raman_active": false, "kinetic_energy": "F 95%"}, {"frequency_cm-1": 206, "symmetry": "Bu (⊥ b)", "relative_intensity": 24, "raman_active": false, "kinetic_energy": "F 81%, Ti 17%"}, {"frequency_cm-1": 279, "symmetry": "Au (∥ b)", "relative_intensity": 22, "raman_active": false, "kinetic_energy": "F 67%, Ti 32%"}, {"frequency_cm-1": 295, "symmetry": "Bu (⊥ b)", "relative_intensity": 76, "raman_active": false, "kinetic_energy": "F 84%, Ti 15%", "motion": "stretches Ti–F"}, {"frequency_cm-1": 309, "symmetry": "Ag", "relative_intensity": null, "raman_active": true, "kinetic_energy": "F 76%, Ti 24%", "motion": "stretches Ti–F"}, {"frequency_cm-1": 327, "symmetry": "Bu (⊥ b)", "relative_intensity": 48, "raman_active": false, "kinetic_energy": "F 74%, Ti 26%", "motion": "stretches Ti–F"}, {"frequency_cm-1": 339, "symmetry": "Ag", "relative_intensity": null, "raman_active": true, "kinetic_energy": "Ti 67%, F 33%"}, {"frequency_cm-1": 354, "symmetry": "Ag", "relative_intensity": null, "raman_active": true, "kinetic_energy": "Ti 52%, F 48%", "motion": "stretches Ti–F"}, {"frequency_cm-1": 377, "symmetry": "Bu (⊥ b)", "relative_intensity": 8, "raman_active": false, "kinetic_energy": "F 86%"}, {"frequency_cm-1": 395, "symmetry": "Ag", "relative_intensity": null, "raman_active": true, "kinetic_energy": "F 87%", "motion": "stretches Ti–F"}, {"frequency_cm-1": 435, "symmetry": "Bu (⊥ b)", "relative_intensity": 73, "raman_active": false, "kinetic_energy": "F 69%, Ti 31%", "motion": "stretches Ti–F"}, {"frequency_cm-1": 471, "symmetry": "Ag", "relative_intensity": null, "raman_active": true, "kinetic_energy": "F 74%, Ti 26%", "motion": "stretches Ti–F"}, {"frequency_cm-1": 497, "symmetry": "Ag", "relative_intensity": null, "raman_active": true, "kinetic_energy": "F 97%"}, {"frequency_cm-1": 499, "symmetry": "Au (∥ b)", "relative_intensity": 100, "raman_active": false, "kinetic_energy": "F 76%, Ti 24%", "motion": "stretches Ti–F"}, {"frequency_cm-1": 499, "symmetry": "Bg", "relative_intensity": null, "raman_active": true, "kinetic_energy": "F 76%, Ti 24%", "motion": "stretches Ti–F"}, {"frequency_cm-1": 557, "symmetry": "Bu (⊥ b)", "relative_intensity": 6, "raman_active": false, "kinetic_energy": "F 99%", "motion": "stretches Ti–F"}]}, "structure": {"cell": {"a": 6.02, "b": 4.002, "c": 6.183, "beta": 116.64}, "sites": [["K", "1a", 0, 0, 0], ["Ti", "2n", 0.3085, 0.5, 0.6955], ["F", "1h", 0.5, 0.5, 0.5], ["F", "2m", 0.2975, 0, 0.6996], ["F", "2n", 0.0339, 0.5, 0.3296], ["F", "2n", 0.3374, 0.5, 0.0549]], "relaxed_in": "r²SCAN+U (U = 1.4 eV on Ti)", "starting_structure": "a calculated one from the Materials Project"}, "ground_state": {"method": "r²SCAN+U", "program": "dft", "energy_above_hull_meV_per_atom": 3, "magnetic_order": "antiferromagnetic"}, "notes_on_the_results": {"notes": ["The Born charges, as means over directions and each element's atoms, are 1.21 for K, 3.69 for Ti and −1.23 for F. A line's dipole needn't follow from the mean Born charges, since their principal values run from −3.01 to −0.60 for F.", "The remaining notes are on the crystal's structure and ground state.", "The crystal's relaxation began in space group Cmmm with 10 atoms in the primitive cell, and didn't keep that symmetry."]}, "run_times": {"this_property": ["r²SCAN+U finite-difference Γ-point phonons with their ground state (20 atoms, 72 k-points, spin-polarised): 41 min on 16 vCPUs (AMD EPYC).", "r²SCAN+U single point with Berry-phase polarisation, 21 runs (20 atoms, 80 k-points, spin-polarised): 13 to 44 s each on 16 vCPUs (AMD EPYC), summing to 11 min.", "HSE06 single point (20 atoms, 24 k-points, spin-polarised): 2.9 min on 16 vCPUs (AMD EPYC).", "HSE06 DFPT permittivity and Born charges with their ground state (20 atoms, 24 k-points, further k-points of its own for the field's response, spin-polarised): 3.5 min on 32 vCPUs (AMD EPYC).", "Together these used 16 vCPU-hours."]}}